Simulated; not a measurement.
{"formula": "HfBi", "space_group": "Cmcm", "property": "optical response and colour of a metal", "method": {"name": "r²SCAN", "program": "dft", "known_error": "In our tests on 21 metals, its reflectance near 633 nm missed the measured one by 4 percentage points in the median, but by 19 to 28 in copper, TiN and AuAl₂, and in an earlier test by 38 in VN."}, "notes": ["The spectrum is that of independent particles, without local fields or spin–orbit coupling. The free electrons' damping isn't calculated, but taken as 0.1 eV. The transitions between bands are smeared by 0.1 eV, and their lifetimes, which would smooth peaks and dips, are left out.", "A reflectance is a flat surface's at normal incidence, and the colour is that of its mirror reflection in daylight. They and ε are means over polarisations. The film is free-standing and has that mean ε, and the sunlight is AM1.5G. The sphere is far smaller than the wavelength, and a value for a range is a mean over photon energy. The dip is the lowest clear local minimum from 390 to 750 nm, and its place is only rough.", "The lowest plasmon is taken as the first energy at which ε₁ rises through zero with an ε₂ under 2, or under 5 if that zero is sharp. The strongest peak of energy loss can lie far higher. Over 8 eV ε₁ often grazes zero, so the plasmon can be many eV wide, and another zero could have counted. Its energy hasn't been tested against measurement."], "caution": "The crystal's structure or ground state is in some doubt; see the notes after the results.", "values": {"unscreened_plasma_energy_of_free_electrons_eV": 2.4, "least_unscreened_plasma_energy_over_polarisations_eV": 1.96, "polarisation_of_plasmon_and_onset": "along c", "lowest_plasmon_eV": 17.26, "interband_onset_eV": null, "reflectance_percent": {"450 nm": 47, "550 nm": 50, "633 nm": 52, "650 nm": 52}, "permittivity_at_633_nm": {"ε1": 7.5, "ε2": 23}, "dip_in_reflectance": {"wavelength_nm": 420, "reflectance_percent": 46}, "interband_ε2": {"0.5 eV": 33, "0.75 eV": 32, "1 eV": 26, "1.25 eV": 24, "1.5 eV": 26, "2 eV": 22, "3 eV": 16, "5 eV": 13}, "colour_CIELAB": {"L*": 76, "a*": 0, "b*": 3, "C*": 3}, "sunlight_absorbed_by_an_opaque_piece_percent": 48, "daylight_through_a_10_nm_film_percent": 21, "width_of_hyperbolic_range_eV": 0.0, "absorption_of_a_small_sphere_in_water_um2_per_um3": {"400 to 700 nm": 11, "700 to 1350 nm": 4.0}, "mean_interband_ε2_from_800_to_2500_nm": 28}, "structure": {"cell": {"a": 3.823, "b": 10.807, "c": 14.308}, "sites": [["Hf", "4c", 0, 0.1011, 0.25], ["Hf", "8f", 0, 0.4288, 0.11], ["Bi", "4c", 0, 0.8173, 0.25], ["Bi", "8f", 0, 0.141, 0.0501]], "relaxed_in": "r²SCAN", "starting_structure": "a calculated one from the Materials Project"}, "ground_state": {"method": "r²SCAN", "program": "dft", "energy_above_hull_meV_per_atom": 0, "magnetic_order": "none"}, "notes_on_the_results": {"notes": ["The free electrons' plasma energy is 2.40 eV (2.5 along a, 2.0 along b and 2.6 along c). The plasmon is given for light polarised along c, where the crystal conducts best. That polarisation's ε₁ first rises through zero at 0.34 eV, but with an ε₂ of 47 that is too damped to count as a plasmon. The lowest zero that is sharp, or has little loss, is the plasmon at 17.26 eV.", "Up to 8 eV, the mean ε₂ of the transitions between bands has a local peak of 34 at 0.6 eV. For light polarised along c, the ε₂ of the transitions between bands is already over 1 at 0.3 eV, the lowest energy that is looked at, so no onset is given. A clear window, in which it stays under 1 just above the plasmon, is looked for only where the plasmon lies under 5 eV.", "At 633 nm, depending on the polarisation, it reflects 49% along a, 56% along b and 50% along c, a contrast of 6 points by the unrounded values.", "The absorption of a small sphere of it in water has no strong, clear peak between 0.5 and 5 eV, but rises to 40 μm² per μm³ by 5 eV. The sphere's plasmon needs ε₁ near −3.5 and a small ε₂.", "From 4.03 eV to 4.80 eV, ε₁ is negative for one polarisation and positive for another, and that is the widest of several such stretches. But to count as hyperbolic it has to be larger in size than ε₂ in both, and no such range is 0.05 eV wide. Within that stretch it comes nearest at 4.21 eV, where ε is −0.05 + 14i along a, −2.3 + 17i along b and 2.2 + 16i along c.", "The remaining notes are on the crystal's structure and ground state.", "Learned potentials relaxed some other structures of this formula and put them higher, and DFT didn't calculate them, so one may still be lower."]}, "run_times": {"this_property": ["r²SCAN single point with independent-particle optics (12 atoms, 192 k-points, 112 empty bands, k·p interpolation between the k-points): 46 min on 4 vCPUs (Intel Xeon 6975P-C)."]}}